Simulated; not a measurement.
{"film": "amorphous In–Ga–Zn oxide (In:Ga:Zn = 5:1:3)", "defect": "an added O₂ molecule", "method": "Plane-wave PAW DFT in our DFT code, at the one k-point (¼, ¼, ¼) and at the film's own fixed lattice. r²SCAN found the structures, with the middle of a smooth cutoff at 330 eV in the searches and then at 540 eV. HSE06, DD-PBE0 and HISS are single points at those structures, at 510 eV. DD-PBE0 has 1/ε∞ = 0.255 of exact exchange, by the film's calculated ε∞, and HISS is a double range-separated hybrid. An even number of electrons was relaxed without spin, and then tested for a lower magnetic state in r²SCAN, but not in the hybrids. \"HSE06, relaxed\" is no single point, but has each structure converged again in HSE06. At each charge DFT relaxed starting structures about the site. Where a first round of those gave a form of the wanted sort, with an even number of electrons, a learned potential proposed more. The lowest form of that sort was taken, which needn't be the lowest in the cell. Where hops were searched, it then settled, step by step, into any lower minimum that it reaches with its charge kept, either over less than 0.2 eV or, if that minimum is no hop away, by a way no higher than its lowest hop. The film wasn't annealed about it. The two added O stay bonded: as a molecule at 0, a superoxide at −1 and a peroxide at −2. Unlike other even forms, the molecule was relaxed with spin, as a triplet, and has to keep at least 1.4 of its spin of 2 on its own atoms. Two separate added O may lie lower, and so may the charge −4, as two oxide ions. The first starts lay within about 3.5 Å of the chosen O, and were followed wherever they relaxed to. No dispersion correction was added, which would lower a molecule's energy in the film. Its turning and rattling are treated as harmonic vibrations, which is crude in a wide void. A hop moves the defect by over 1.5 Å, or changes which anions are bonded to each other. It keeps its charge all the way, and in r²SCAN has a barrier back of at least 0.15 eV. Ways on which the charge leaves for a band weren't aimed at, and don't count. A hop may only cross the void that it's in, and leaving that can take several times as much, so the lowest doesn't show how mobile it is. It starts beside its cell's widest void, so the barriers to leaving that are probably higher than those between narrower places. Only the triplet's moves to other voids were aimed at, and at most sites only to those in which the molecule has at least 1.6 of its spin. That shuts out narrow voids, and any where it shares its spin with the film's O. A way counts if it keeps 1.4 at every minimum, though it may have less at a saddle. Splitting, or bonding to the film's O as a singlet, may be easier. A hop's barrier is r²SCAN's highest saddle over the start, with no zero-point energy or correction for images. Where it has several, those within 0.1 eV of that one were tested too, and some lower ones, as where its prefactor is large. Its rate adds the waiting time over any of them that lengthens the wait by a quarter or more in some method. An untested one may still be the slowest. A rate is along that one way, and counts no time in any minimum but the start. A hop's end may fall further. A single hop may be undone, so these aren't the activation energies of diffusion. Rates are from harmonic transition-state theory with quantum modes and no thermal expansion, times Skodje and Truhlar's tunnelling factor for a parabolic barrier. A prefactor is one saddle's rate divided by exp(−barrier/kT), so it includes the zero-point energy, which the barrier leaves out. Every method's rate has r²SCAN's prefactor, in which any other mode within 15 cm⁻¹ of zero counts as 15. A hop is a site's lowest of its sort in r²SCAN, even where the defect would sooner ionise. A site has no value where none of that sort was converged, and may have none where its search suggests a lower one, so those that have one needn't be typical. Nor has it one in a method in which the hop is shallow, with a filled level at its start or a counted saddle over the conduction edge or within 0.3 eV of it. Of a site's hops that end with the same sort of bonds among anions, only the lowest counts, and none does where a lower way was left unjoined. Two sites that lead to one form and hop count once. Each quantity is over the sites that have it in all the methods shown, if there are at least four, and a method that lacks over a fifth of its sites isn't shown. Any groups are by the metals about the defect's anion at the start.", "film's_making": "The film is modelled by 6 cubic, periodic and stoichiometric cells of 168 atoms, with no surface and no hydrogen of their own. A learned potential cooled each from a melt, at 10 K/ps from 1,900 to 700 K, at no pressure. 2 more of this film's cells were dropped for beginning to crystallise. r²SCAN relaxed the cells to zero pressure, though a cube keeps a shear stress of about 1 GPa, and aged them: it put a vacancy (neutral, and +2) or a proton at each O, or a hydride beside each metal atom, relaxed, undid that and relaxed again, and kept any form that was over 0.04 eV lower with no O–O or metal–metal bond. A wider search can still find lower ones. A sputtered or ALD film isn't made so, and its structure may differ.", "known_errors": {"hops": "At 14 sites of seven such defects in two compositions, r²SCAN's search was repeated with about twice the starts and paths. Two, of F and Cl in an O's place, found lower starts and hadn't ended. Of the others' 14 lowest barriers, eight stayed within 0.05 eV, and six fell, by 3 to 23%, so a lower hop is often missed. Converged again in cells four times as large, in r²SCAN at the lower cutoff, 13 barriers moved by 0.06 eV (root mean square; 4% of their mean), and one of them by about 20%. Another, which moves 26 atoms, didn't converge there. At the same structures, 94 r²SCAN barriers, none of them O₂'s, differed in VASP by 0.05 eV (root mean square; 4% of their mean), and the oxide ion's by 9%. Against the RPA at the same structures, 131 barriers of F, Cl, N₂ and the oxide ion differed by 8% in r²SCAN, 4% in HSE06, 5% in DD-PBE0 and 14% in HISS (root mean squares, over their mean of 1.3 eV). These defects' prefactors weren't tested, and nor was the harmonic approximation."}, "lab_check": {"hops": "We know of no measured barrier or rate that is surely this defect's, so these values are unchecked."}, "density_g/cm³": 6.31, "sites": "6 in 6 cells, each an O that was chosen beside its cell's widest void", "of_which_are_in_a_lower_form_of_their_cell,_to_which_the_defect_led,_and_needn't_be_typical": 1, "sites_at_which_a_hop_was_found,_by_charge": {"0": 2}}